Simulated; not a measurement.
{"formula": "Sr4AsNTe", "space_group": "Cmcm", "property": "orbital make-up of the electronic states", "method": {"name": "r²SCAN+rVV10, with Löwdin's projections of the states", "program": "our DFT code", "known_error": "In our tests on 61 crystals, our DFT code and VASP agreed within 0.05 eV on a centre and 1 point on a share nine times in ten, but another choice of orbitals often changes a share by 10 to 60% of itself, and typically moves a centre by 0.1 eV, or by 0.3 for an early metal's d and 0.7 for a metal's p."}, "notes": ["Our DFT code projects the states on free atoms' orbitals, made orthogonal by Löwdin's method, and our own script averages over energy, so counts and shares are approximate.", "A shell's centre is the mean energy of the middle 80% of its filled states, over all its element's atoms, and its marks are the means around their 10% and 90% points. Its count includes its share of the bonds, so a formally empty shell has one too.", "What a shell has below the lowest energy that is counted, as in the 2s bands of N, O and F, is left out, so its count can be short.", "Energies are from the valence-band top, and states are counted down to −12 eV, or −17 for As 4s and Te 5s. A shell may have gaps between its marks, so its centre is a mean and needn't be a level. Weight in a distant band can pull a mark far out, and the centre too.", "The shares of the highest filled and the lowest empty state are means over any states that are degenerate with them. Those within 0.3 eV can differ, since a flatter band nearby can outweigh that state.", "The rest of the states lies in shells that aren't named, such as most elements' outer s, or in no orbital, as between the atoms. Most metals' empty p shells aren't projected on, so their neighbours' counts and shares take in part of that weight.", "The empty d shell of Sr is projected on for the shares, and not for the counts.", "The d shell of Sr is wide enough to take in part of the neighbours' states, so its weight in the filled states can be too high.", "These states are calculated without spin–orbit coupling, which would split Te 5p.", "The remaining notes are on the crystal's structure and ground state.", "Without spin–orbit coupling, a narrow gap in r²SCAN+rVV10 of a compound of Sb, Te, Hg or Tl can be too wide as well as too narrow."], "structure": {"cell": {"a": 7.087, "b": 16.415, "c": 7.089}, "sites": [["Sr", "4c", 0, 0.0802, 0.25], ["Sr", "4c", 0, 0.4059, 0.25], ["Sr", "8d", 0.25, 0.25, 0], ["As", "4c", 0, 0.8861, 0.25], ["N", "4c", 0, 0.2529, 0.25], ["Te", "4c", 0, 0.6067, 0.25]], "relaxed_in": "r²SCAN+rVV10", "starting_structure": "a calculated one from the Alexandria database"}, "values": {"filled_shells": {"As 4s": {"electrons_per_atom": 1.8, "centre_eV": -9.51, "lower_mark_eV": -9.6, "upper_mark_eV": -9.4}, "As 4p": {"electrons_per_atom": 4.9, "centre_eV": -1.43, "lower_mark_eV": -2.0, "upper_mark_eV": -1.0}, "N 2p": {"electrons_per_atom": 4.9, "centre_eV": -1.29, "lower_mark_eV": -2.1, "upper_mark_eV": -0.5}, "Te 5s": {"electrons_per_atom": 1.8, "centre_eV": -11.61, "lower_mark_eV": -11.7, "upper_mark_eV": -11.5}, "Te 5p": {"electrons_per_atom": 5.3, "centre_eV": -3.33, "lower_mark_eV": -3.8, "upper_mark_eV": -2.4}}, "shares_within_0.3_eV_of_the_valence_band_top_percent": {"N 2p": 75, "Sr 4d": 12, "As 4p": 6, "Te 5p": 1, "the rest": 6}, "shares_within_0.3_eV_of_the_conduction_band_bottom_percent": {"Sr 4d": 90, "As 4p": 3, "Te 5p": 1, "the rest": 6}, "shares_of_the_highest_filled_state_percent": {"N 2p": 78, "As 4p": 10, "Sr 4d": 4, "Te 5p": 3, "the rest": 5}, "shares_of_the_lowest_empty_state_percent": {"Sr 4d": 94, "the rest": 6}}, "ground_state": {"method": "r²SCAN+rVV10", "program": "our DFT code", "energy_above_hull_meV_per_atom": 13, "magnetic_order": "none"}, "run_times": {"this_property": ["Our DFT code, r²SCAN+rVV10 single point with density of states, 2 runs (14 atoms, 100 k-points, 648-point k-mesh for the density of states): 45 to 46 s each on 16 vCPUs (AMD EPYC).", "Of these, the runs added for the analysis of the shells (methods run: r²SCAN+rVV10) used 12 vCPU-minutes.", "Of these, the runs added for the analysis of the band edges (methods run: r²SCAN+rVV10) used 12 vCPU-minutes.", "A calculation may also rest on runs that weren't added for it."]}}